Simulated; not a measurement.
{"formula": "Be2B", "space_group": "Fm-3m", "property": "relaxed structure and formation energy", "method": {"name": "r²SCAN", "program": "dft", "known_error": "On alloys and other crystals with few anions or none in our tests, it missed measured formation enthalpies by 0.05 eV per atom and volumes by 1.5% on average. Its competing phases and elements may have used one too. Put on one zero, their energies agreed within 0.13 meV per atom in nine of ten, but about one magnetic run in fifty ended in another state."}, "notes": ["A learned potential took the relaxation's first steps, and DFT finished it. No distortion of lower symmetry was looked for, except any that an order of spins or orbitals brings, so the crystal may be unstable against one.", "The hull is built from a list of measured and predicted phases of these elements, in the same method. Most of those were relaxed by a learned potential and then loosely by DFT, which in a few left the potential's cell as it was.", "The states at the Fermi level are averaged over about 0.1 eV.", "The formation energy is relative to hcp Be and α-rhombohedral B.", "A real form can lie above another if it is made at high pressure or temperature. DFT can also misrank two forms, as r²SCAN puts rutile above anatase, and hcp Co above bcc."], "caution": "Some of these results are doubtful; see the notes after them.", "values": {"formation_energy_eV_per_atom": 0.052, "energy_above_hull_meV_per_atom": 106, "cohesive_energy_eV_per_atom": 4.54, "band_gap_eV": 0.0, "states_at_fermi_level_per_eV_per_atom": 0.24, "unenhanced_sommerfeld_coefficient_mJ_per_K2_per_mol_of_atoms": 0.56, "density_g_per_cm3": 2.01, "volume_Å3_per_atom": 7.96, "magnetic_order": "none", "dimensions_of_bonding": 3, "is_polar": false, "nearest_neighbours_Å": {"Be–B": 1.98}, "neighbours": {"Be": "4 B at 1.98 Å and 6 Be at 2.29 Å [BeB₄ tetrahedron]", "B": "8 Be at 1.98 Å [BBe₈ cube]"}, "lowest_mixture_of_other_formulas": [{"formula": "BeB2", "space_group": "Cmcm", "share_of_atoms": 0.5, "formation_energy_eV_per_atom": -0.107, "structure_is_from": "Alexandria"}, {"formula": "Be", "share_of_atoms": 0.5}], "energy_above_that_mixture_meV_per_atom": 106}, "measured": ["Measured at an unlisted temperature: a = 4.670 Å (Wyckoff, Crystal Structures, volume 1, 1963; COD 9009052). The relaxed volume is 6.2% smaller.", "Measured: density 1.89 g/cm³ (theoretical density).", "Measured: density 1.89 g/cm³ (cubic).", "Measured: formation enthalpy -0.241 eV/atom (298 K).", "Measured: formation enthalpy -16.7 kcal/mol (298 K).", "Measured: volume 8.49 Å³/atom (diffraction)."], "structure": {"cell": {"a": 4.571}, "sites": [["Be", "8c", 0.25, 0.25, 0.25], ["B", "4a", 0, 0, 0]], "relaxed_in": "r²SCAN", "before_relaxation": {"source": "a measured one from the Crystallography Open Database", "space_group": "Fm-3m", "cell": {"a": 4.67}, "sites": [["Be", "8c", 0.25, 0.25, 0.25], ["B", "4a", 0, 0, 0]]}}, "notes_on_the_results": {"notes": ["Its volume ends 6% smaller than in the measured structure from which it began, which is beyond the usual error.", "Another structure of this formula, one from Alexandria in space group I4/mmm, lies 50 meV per atom below the crystal. That structure has a formation energy of 0.003 eV per atom and 7.8 Å³ per atom, and is listed with 12 atoms in its primitive cell. On its own mesh of k-points, that structure's gap is zero in r²SCAN.", "The relaxed crystal is itself among the listed phases, one from the Materials Project, and the Materials Project or the COD lists a sample in its space group.", "No moments survive from a start with parallel spins."]}, "run_times": {"relaxation_and_ground_state": ["r²SCAN single point, 3 runs (3 atoms): from 3 s (7×7×7 k-mesh, spin-polarised) to 12 s (11×11×11 k-mesh, spin-polarised, light settings) on 4 vCPUs (Intel Xeon), summing to 26 s.", "r²SCAN relaxation, 2 runs (3 atoms, 5 steps): 3 s (12×12×12 k-mesh) and 26 s (21×21×21 k-mesh) on 4 vCPUs (Intel Xeon).", "r²SCAN single point with band energies (3 atoms, 12×12×12 k-mesh, bands at 256 k-points): 3 s on 4 vCPUs (Intel Xeon).", "Together these used 3.9 vCPU-minutes."]}}